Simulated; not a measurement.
{"subject": "Segregation of Re to the coincidence interface of Ru(0001) with Ti-terminated TiN(111)", "series": ["Guests at the coincidence interface of Ru(0001) with Ti-terminated TiN(111), in which the guest changes", "Re at the interfaces of Ru (hcp), in which the other material or the faces that meet changes"], "method": "Plane-wave PAW r²SCAN, at a cutoff of 510 eV, with no spin–orbit coupling, zero-point energy or entropy. The periodic cell has 187 sites and one guest for every 1.01 nm² of the interface, 10.8 Å from its images. Its size is fixed, and its second interface, whose atoms are held, is 12.9 Å away across the Ru. The learned potential PET-MAD proposed forms at the interface from 27 starts. r²SCAN relaxed 8 of those forms, mostly the likeliest to be lowest. The perfect crystal, in a cell of 96 sites, was searched likewise. The starts had the guest both on sites and in holes, and an atom that it replaces goes to the perfect crystal. A guest beside a vacancy wasn't tried, and a large one may lie lower there. Nor was it tried on the sites of the TiN or inside that, where it may lie lower. Relaxations ran to 0.015 eV/Å, looser than the program's default, on 4 k-points with a Gaussian smearing of 0.25 eV. Each energy is a single point on 25 k-points, at a smearing of 0.15 eV, with a search for lower electronic states, extrapolated to no smearing. In those the program solves a few k-points and interpolates to the rest, which isn't its default, and the search's trials take a coarser mesh. The other cells' meshes are about as dense. The other methods are such single points on r²SCAN's lowest structures, scaled to their own volume of Ru: PBEsol (480 eV, lengths × 0.9954) and RPBE (480 eV, lengths × 1.0116). Neighbours are an element's atoms up to 1.25 times as far as its nearest. A segregation energy is a form's energy less that of the guest's lowest form in the perfect crystal, so a negative one means that the interface binds it. Whether the guest would dissolve or precipitate isn't tested.", "known_errors": "In our tests on 6 cases at interfaces, twice the area moved the lowest segregation energy by 0.04 eV on average (8% of the mean size, and at most 0.11 eV), and the change in the work of separation by 0.07 eV on average (8% of the mean size, and at most 0.18 eV). Harder searches on other potentials found a form over 0.05 eV lower, in the bulk or at the interface, in none of 20 random cases, and on the faces in 4 of 20. None of those tests had a compound wire or SiO2. ", "lab_check": "Too few measurements could be compared to pass or fail our segregation energies at interfaces. Against the only one, a loosely measured enthalpy at Al's interface with Al₂O₃, r²SCAN bound the guest too weakly, by 57% of the measured size.", "clean_interface": {"method": "r²SCAN", "surface_cells_of_wire_and_partner": [16, 13], "angle_between_their_shortest_lattice_vectors_deg": 13.9, "wire_strain_percent": 0, "partner_principal_strains_percent": [0.3, 0.3], "wire_thickness_A": 12.9, "partner_thickness_A": 9.5, "wire_atoms_in_a_full_layer": 16, "wire_atoms_added_at_the_interface": 0, "wires_outer_layers": [{"atoms": 16, "spacing_from_the_partners_first_layer_A": 2.24}], "pairs_across_the_interface": {"Ru-N": {"shortest_A": 3.45}, "Ru-Ti": {"shortest_A": 2.41, "within_3.67_A": {"pairs_per_nm2": 53.3, "mean_A": 2.99}}}, "work_of_separation_J_m2": 5.19, "work_of_parting_one_layer_within_the_wire_J_m2": 4.95, "found_by": "learned potentials' searches over translations and the number of the wire's atoms, with the lowest forms relaxed in r²SCAN. The orientation and termination were chosen, and the interface was kept sharp."}, "in_the_perfect_crystal": [{"form": "in place of Ru", "r²SCAN": {"site_without_the_guest": {"neighbours": "12 Ru at a mean 2.67 Å", "Voronoi_volume_A3": 13.5}, "guest_to_neighbours_A": {"Ru": [2.64, 2.64, 2.64, 2.64, 2.64, 2.64, 2.71, 2.71, 2.71, 2.71, 2.71, 2.71]}, "guest_Voronoi_volume_A3": 13.5, "largest_move_of_the_host_A": 0.01, "guest_Bader_charge_e": 0.35}}], "at_the_interface": [{"form": "in place of Ru, 3.2 Å from the plane", "such_places_per_nm2": 0.99, "r²SCAN": {"site_without_the_guest": {"neighbours": "12 Ru at a mean 2.67 Å", "Voronoi_volume_A3": 13.5}, "guest_to_neighbours_A": {"Ru": [2.63, 2.63, 2.63, 2.66, 2.66, 2.66, 2.7, 2.7, 2.7, 2.7, 2.7, 2.7]}, "guest_Voronoi_volume_A3": 13.5, "largest_move_of_the_host_A": 0.02, "guest_Bader_charge_e": 0.37, "segregation_energy_eV": -0.06}}, {"form": "in place of Ru, 3.2 Å from the plane", "such_places_per_nm2": 2.96, "r²SCAN": {"site_without_the_guest": {"neighbours": "12 Ru at a mean 2.67 Å", "Voronoi_volume_A3": 13.5}, "guest_to_neighbours_A": {"Ru": [2.61, 2.63, 2.64, 2.65, 2.67, 2.68, 2.69, 2.69, 2.7, 2.7, 2.71, 2.73]}, "guest_Voronoi_volume_A3": 13.5, "largest_move_of_the_host_A": 0.02, "guest_Bader_charge_e": 0.37, "segregation_energy_eV": -0.03}}, {"form": "in place of Ru, 3.2 Å from the plane", "such_places_per_nm2": 2.96, "r²SCAN": {"site_without_the_guest": {"neighbours": "12 Ru at a mean 2.67 Å", "Voronoi_volume_A3": 13.5}, "guest_to_neighbours_A": {"Ru": [2.62, 2.63, 2.64, 2.65, 2.65, 2.65, 2.69, 2.69, 2.71, 2.72, 2.72, 2.72]}, "guest_Voronoi_volume_A3": 13.5, "largest_move_of_the_host_A": 0.03, "guest_Bader_charge_e": 0.37, "segregation_energy_eV": -0.02}}, {"form": "in place of Ru, 3.2 Å from the plane", "such_places_per_nm2": 2.96, "r²SCAN": {"site_without_the_guest": {"neighbours": "12 Ru at a mean 2.67 Å", "Voronoi_volume_A3": 13.5}, "guest_to_neighbours_A": {"Ru": [2.63, 2.64, 2.64, 2.64, 2.64, 2.69, 2.7, 2.7, 2.7, 2.7, 2.7, 2.72]}, "guest_Voronoi_volume_A3": 13.5, "largest_move_of_the_host_A": 0.02, "guest_Bader_charge_e": 0.36, "segregation_energy_eV": -0.02}}, {"form": "in place of Ru, 3.3 Å from the plane (the tightest site)", "such_places_per_nm2": 2.96, "r²SCAN": {"site_without_the_guest": {"neighbours": "12 Ru at a mean 2.66 Å", "Voronoi_volume_A3": 13.3}, "guest_to_neighbours_A": {"Ru": [2.57, 2.61, 2.61, 2.63, 2.63, 2.66, 2.69, 2.7, 2.72, 2.72, 2.72, 2.73]}, "guest_Voronoi_volume_A3": 13.4, "largest_move_of_the_host_A": 0.03, "guest_Bader_charge_e": 0.37, "segregation_energy_eV": 0.06}}, {"form": "in place of Ru, 1.1 Å from the plane", "such_places_per_nm2": 2.96, "r²SCAN": {"site_without_the_guest": {"neighbours": "9 Ru at a mean 2.70 Å, 3 Ti at a mean 2.80 Å and 3 N at a mean 3.81 Å", "Voronoi_volume_A3": 14.2}, "guest_to_neighbours_A": {"Ru": [2.59, 2.6, 2.63, 2.68, 2.69, 2.7, 2.72, 2.75, 2.81], "Ti": [2.75, 2.78, 3.09]}, "guest_Voronoi_volume_A3": 14.3, "largest_move_of_the_host_A": 0.02, "guest_Bader_charge_e": -0.27, "segregation_energy_eV": 0.18}}, {"form": "in place of Ru, 1.1 Å from the plane (the roomiest site)", "such_places_per_nm2": 2.96, "r²SCAN": {"site_without_the_guest": {"neighbours": "2 Ti at a mean 2.71 Å, 9 Ru at a mean 2.69 Å and 3 N at a mean 3.95 Å", "Voronoi_volume_A3": 14.3}, "guest_to_neighbours_A": {"Ru": [2.59, 2.62, 2.63, 2.66, 2.66, 2.67, 2.73, 2.76, 2.78], "Ti": [2.65, 2.89, 3.3], "N": [3.56, 4.15, 4.31]}, "guest_Voronoi_volume_A3": 14.3, "largest_move_of_the_host_A": 0.03, "guest_Bader_charge_e": -0.22, "segregation_energy_eV": 0.22}}], "lowest_form": {"segregation_energy_eV": {"r²SCAN": -0.06, "PBEsol": -0.06, "RPBE": -0.05}, "agreement": "In r²SCAN and PBEsol the interface binds the guest. In RPBE the value is within 0.05 eV of zero. They span 0.01 eV, or 17% of the largest."}, "structure": {"about": "The lowest form at the interface, relaxed in r²SCAN, in Å, from the guest outwards. The interface is normal to z.", "cell": [[10.817, 0.0, 0.0], [-5.409, 9.368, 0.0], [5.409, -3.123, 22.366]], "atoms": "Re 0.00 0.00 0.00; Ru 0.04 -1.57 2.11; Ru -1.38 0.75 2.11; Ru 1.34 0.82 2.11; Ru 0.01 -1.56 -2.16; Ru -1.35 0.77 -2.16; Ru 1.35 0.78 -2.16; Ru 2.70 0.02 -0.05; Ru -1.37 2.33 -0.05; Ru -1.33 -2.35 -0.05; Ru 1.38 -2.32 -0.05; Ru 1.32 2.36 -0.05; Ru -2.70 -0.03 -0.05; Ru 2.78 -1.48 2.10; Ru -0.11 3.15 2.10; Ru -2.68 -1.67 2.09; Ru -2.68 -1.56 -2.17; Ru 2.70 -1.54 -2.17; Ru -0.01 3.11 -2.17; Ti 0.01 0.00 4.30; Ru 0.00 0.00 -4.33; Ru 1.37 -3.89 2.10; Ru 2.68 3.14 2.10; Ru -4.06 0.75 2.10; Ru 1.35 -3.89 -2.16; Ru -4.04 0.78 -2.17; Ru 2.70 3.11 -2.17; Ru -1.35 -3.91 -2.16; Ru -2.71 3.12 -2.16; Ru 4.06 0.79 -2.16; Ru 4.06 -2.31 -0.10; Ru -0.03 4.67 -0.10; Ru -4.03 -2.36 -0.10; Ru 0.01 -4.68 -0.04; Ru 4.04 2.35 -0.04; Ru -4.06 2.33 -0.04; Ru 4.12 0.81 2.09; Ru -1.36 -3.98 2.09; Ru -2.77 3.16 2.09; Ru -2.70 0.00 -4.34; Ru 1.35 2.34 -4.34; Ru 1.35 -2.34 -4.35; Ru -1.36 2.34 -4.34; Ru -1.35 -2.35 -4.34; Ru 2.71 0.01 -4.34; Ti -2.05 2.12 4.30; Ti -0.80 -2.85 4.30; Ti 2.88 0.72 4.31; Ti -2.91 -0.68 4.31; Ti 0.88 2.86 4.31; Ti 2.05 -2.19 4.31; Ru 2.70 4.67 -0.07; Ru -5.40 0.00 -0.07; Ru -2.71 4.69 -0.07; N -0.38 1.68 5.48; N -1.26 -1.18 5.48; N 1.66 -0.51 5.48; Ru 4.03 -3.84 1.98; Ru 5.47 -1.57 1.98; Ru 4.04 -3.90 -2.19; Ru 5.42 -1.55 -2.19; Ru -0.01 4.67 -4.31; Ru -4.04 -2.35 -4.31; Ru 4.06 -2.33 -4.31; Ru -4.06 2.35 -4.34; N -3.33 0.99 5.51; N 2.53 2.39 5.51; N 0.82 -3.39 5.51; Ru -5.41 3.12 2.08; Ru -5.41 3.12 -2.16; Ru -1.35 0.79 -6.46; Ru 1.36 0.77 -6.46; Ru -0.01 -1.57 -6.46; Ti 4.90 -1.41 4.32; Ti -5.00 1.46 4.35; Ti 3.78 3.60 4.35; Ti 1.24 -5.08 4.35; Ti -1.66 0.50 6.69; Ti 1.27 1.19 6.69; Ti 0.41 -1.69 6.69; Ru -5.39 0.02 -4.33; Ru -2.72 4.69 -4.33; N 3.74 -2.69 5.45; N -2.49 3.82 5.49; N -2.05 -4.08 5.50; N 4.56 0.25 5.49; Ru -2.69 -1.57 -6.43; Ru -0.01 3.12 -6.43; Ru 2.71 -1.55 -6.43; Ti 4.19 -4.43 4.32; Ti -2.50 -2.40 6.69; Ti -0.81 3.36 6.69; Ti 3.33 -0.97 6.69; Ru -4.03 0.80 -6.45; Ru -2.71 3.15 -6.45; N 0.01 0.00 7.93; Ru 6.71 -3.95 1.98; Ti 2.50 -3.85 6.68; Ti -3.73 2.65 6.70; Ru 6.76 -3.92 -2.19; Ti -0.42 -4.57 6.70; Ti 4.17 1.91 6.70; N -5.40 3.12 5.53; Ru -6.75 2.34 -4.34; Ru -5.41 4.68 -4.34; N -2.91 -0.71 7.93; N 0.85 2.88 7.93; N 2.08 -2.17 7.93; N -2.06 2.17 7.94; N -0.84 -2.88 7.94; N 2.92 0.71 7.94; Ru -5.38 -1.55 -6.40; Ru -1.37 5.48 -6.40; Ru 0.01 0.00 -8.58; N 6.64 -1.89 5.45; Ru -2.64 -0.04 -8.59; Ru 1.29 2.31 -8.59; Ru 1.36 -2.27 -8.59; Ru -5.41 3.12 -6.48; Ru -1.35 2.37 -8.60; Ru -1.37 -2.36 -8.60; Ru 2.74 -0.01 -8.60; Ti 7.16 -3.54 4.32; Ti 5.42 -3.13 6.65; Ti 6.24 -0.24 6.68; Ti -0.39 1.69 9.17; Ti -1.26 -1.19 9.17; Ti 1.67 -0.50 9.17; N 5.88 -4.80 5.45; Ru -6.73 0.77 -6.45; Ru -4.08 5.47 -6.45; N 5.00 -1.45 7.91; N 1.25 -5.05 7.95; Ru -4.03 -2.41 -8.49; Ru -0.06 4.70 -8.49; Ru 4.11 -2.29 -8.49; Ru -4.03 2.38 -8.61; Ti -3.31 0.97 9.18; Ti 2.51 2.39 9.18; Ti 0.83 -3.36 9.18; N 4.17 -4.33 7.92; N 5.83 1.44 7.95; Ru -5.29 -0.03 -8.59; Ru -2.73 4.79 -8.59; Ti 3.75 -2.66 9.17; Ti 4.59 0.23 9.19; Ru -8.10 4.66 -4.33; N -1.65 0.50 10.39; N 1.27 1.18 10.39; N 0.39 -1.69 10.39; Ru -8.10 3.09 -6.45; Ru -6.78 5.44 -6.45; N 3.34 -0.99 10.36; Ti -0.39 1.65 -10.85; Ti -1.23 -1.17 -10.85; Ti 1.64 -0.49 -10.85; Ti 2.92 -5.52 9.18; Ti -5.40 3.12 9.22; Ru -6.73 2.30 -8.61; N 7.08 -3.60 7.92; Ru -5.45 4.68 -8.61; N 2.50 -3.82 10.37; Ti -3.35 1.00 -10.80; Ti 7.50 -5.29 6.68; N -3.72 2.68 10.41; N -0.46 -4.57 10.41; N 4.19 1.88 10.41; Ti 6.65 -1.91 9.17; Ti -2.49 3.79 -10.81; Ti -4.18 -1.82 -10.82; Ti 0.52 4.53 -10.82; Ti 3.67 -2.72 -10.82; Ti 5.84 -4.80 9.17; N 5.41 -3.12 10.34; N 6.26 -0.25 10.37; Ti -5.40 3.12 -10.81; Ti -6.28 0.26 -10.81; Ru -9.46 5.44 -6.40; Ru -8.19 4.60 -8.59; N 4.60 -5.98 10.36; Ti -4.59 5.96 -10.80; Ti 8.74 -4.09 9.19; N 9.16 -5.77 7.95; N 8.30 -2.40 10.36; Ti -8.27 2.40 -10.80; N 7.48 -5.30 10.37; Ti -7.44 5.31 -10.81"}, "run_times": ["relaxations with the learned potential PET-MAD, which propose the guest's sites, 2 runs (96 to 187 atoms): 116 to 184 s each on 16 vCPUs (AMD EPYC, Intel Xeon).", "r²SCAN relaxation, 5 runs (96 to 187 atoms): 80 to 873 s each on 8 vCPUs (AMD EPYC, AMD EPYC 9755).", "r²SCAN single point, with a search for lower electronic states, in the DFT code, 2 runs (96 atoms): 664 to 1,389 s each on 8 vCPUs (AMD EPYC, Intel Xeon Platinum 8488C).", "PBEsol stresses of the perfect crystal, for its lattice, in the DFT code (2 atoms): 13 s on 16 vCPUs (AMD EPYC).", "PBEsol single point, with a search for lower electronic states, in the DFT code, 2 runs (96 atoms): 578 to 597 s each on 8 vCPUs (AMD EPYC, AMD EPYC 9755).", "RPBE stresses of the perfect crystal, for its lattice, in the DFT code (2 atoms): 13 s on 16 vCPUs (AMD EPYC).", "RPBE single point, with a search for lower electronic states, in the DFT code, 2 runs (96 atoms): 588 to 611 s each on 8 vCPUs (AMD EPYC, AMD EPYC 9755).", "r²SCAN relaxation, 9 runs (187 atoms): 213 to 474 s each on 16 vCPUs (AMD EPYC, AMD EPYC 9755, Intel Xeon, Intel Xeon 6975P-C).", "r²SCAN single point, with a search for lower electronic states, in the DFT code (187 atoms): 123 s on one H200.", "r²SCAN single point, with a search for lower electronic states, in the DFT code, in which at least one calculation stopped for want of memory: 95 s on 16 vCPUs (AMD EPYC).", "r²SCAN single point, with a search for lower electronic states, in the DFT code (187 atoms): 1,946 s on 32 vCPUs (AMD EPYC).", "r²SCAN single point, with a search for lower electronic states, in the DFT code, 6 runs (187 atoms): 1,057 to 2,289 s each on 16 vCPUs (AMD EPYC, Intel Xeon, Intel Xeon 6975P-C).", "PBEsol single point, with a search for lower electronic states, in the DFT code (187 atoms): 72 s on one H100.", "PBEsol single point, with a search for lower electronic states, in the DFT code (187 atoms): 73 s on one H200.", "RPBE single point, with a search for lower electronic states, in the DFT code, 2 runs (187 atoms): 76 to 77 s each on one H100."]}